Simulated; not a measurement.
{"formula": "Ag2InAlTe4", "space_group": "I-4", "property": "band gap under pressure", "method": {"name": "r²SCAN+rVV10, from cells of slightly less and more volume with the shape and atoms relaxed, at 0 K", "program": "dft", "known_error": "In our tests of r²SCAN on nine mostly stiff crystals without moments, the gap's dE/d ln V was on average 1.0 eV from the measured one and its dE/dP 7 meV per GPa, though a soft crystal's error per GPa can be many times that."}, "notes": ["The slopes leave out spin–orbit coupling, which can change them.", "The remaining notes are on the crystal's structure and ground state.", "r²SCAN+rVV10 puts Cu's and Ag's filled d levels too high, so such a compound's gap is typically 0.6 to 1.1 eV too narrow, and can close.", "With spin–orbit coupling a gap in r²SCAN+rVV10 is usually too narrow, so it needn't be nearer the real one than the gap without."], "structure": {"cell": {"a": 6.412, "c": 12.382}, "sites": [["Ag", "2a", 0, 0, 0], ["Ag", "2c", 0, 0.5, 0.25], ["In", "2b", 0, 0, 0.5], ["Al", "2d", 0, 0.5, 0.75], ["Te", "8g", 0.2373, 0.2584, 0.8693]], "relaxed_in": "r²SCAN+rVV10", "starting_structure": "a calculated one, made by putting other elements into a structure from the Materials Project or the Crystallography Open Database and relaxing it with the learned potential PET-OMat"}, "values": {"gap_slope_with_pressure_meV_per_GPa": 68.3, "gap_slope_with_log_volume_eV": -3.22, "least_direct_gap_slope_with_log_volume_eV": -3.22, "hydrostatic_bulk_modulus_GPa": 47.1}, "ground_state": {"method": "r²SCAN+rVV10", "program": "dft", "energy_above_hull_meV_per_atom": 0, "band_gap_eV": 1.09, "band_gap_with_spin_orbit_eV": 0.91, "magnetic_order": "none"}, "notes_on_the_results": {"notes": ["With 2% less and more volume (steps of 0.02 in ln V), and the shape and atoms relaxed, the pressure changes by +0.99 and −0.89 GPa, which is a bulk modulus of 47.1 GPa. Each 1% of volume changes a by 0.33% and c by 0.35%.", "The r²SCAN+rVV10 gap changes by +66 meV when squeezed and by −63 meV when stretched, so dE/d ln V is −3.22 eV and dE/dP is 68.3 meV per GPa.", "The gap stays direct, so the least direct gap has nearly the same slope."]}, "run_times": {"this_property": ["r²SCAN+rVV10 relaxation in a fixed cell, 5 runs (8 atoms, 144 k-points): from 17 s (1 step) to 50 s (3 steps) on 16 vCPUs, summing to 2.6 min.", "r²SCAN+rVV10 single point with band energies, 3 runs (8 atoms, bands at 37 k-points): from 21 s (36 k-points) to 21 s (32 k-points) on 4 vCPUs (AMD EPYC), summing to 63 s.", "Together these used 46 vCPU-minutes."]}}